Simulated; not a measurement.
{"formula": "CdSiAs2", "space_group": "I-42d", "property": "an insulator's quasiparticle gap, as photoemission measures it", "method": {"name": "G₀W₀, starting from the crystal as relaxed in r²SCAN", "program": "dft", "settings": {"start": "PBE"}, "as_run": ["G₀W₀ from PBE, by the DFT code, on the structure that r²SCAN relaxed in the DFT code, with the screening's full dependence on frequency and without spin–orbit coupling or phonons."], "by_quantity": ["band gap, least direct gap: G₀W₀ from PBE"], "in_general": "One step of many-body perturbation theory corrects a starting functional's band edges for screened exchange and correlation. Excitons, phonons and spin–orbit coupling, which usually lower absorption edges, are left out. Started from r²SCAN it averaged 0.1 eV above 24 simple solids' measured gaps, and started from HSE06 0.3, scattering by 0.2. From r²SCAN, shallow filled d levels left gaps too narrow, by 1.4 eV in CuCl and 0.5 in ZnO, probably partly because our basis is incomplete. The DFT code calculates the quasiparticle levels. Our own scripts extrapolate them in plane waves and k-points, interpolate the corrections onto the crystal's denser bands, and for heavy atoms may estimate spin–orbit coupling from its effect in r²SCAN.", "caveats": ["One step of GW depends on its start. From PBE it usually leaves gaps too narrow, most with shallow filled d levels, or where it more than doubles PBE's gap."]}, "notes": ["G₀W₀ from PBE, by the DFT code, on the structure that r²SCAN relaxed in the DFT code, with the screening's full dependence on frequency and without spin–orbit coupling or phonons."], "structure": {"cell": {"a": 5.918, "c": 10.937}, "sites": [["Cd", "4a", 0, 0, 0], ["Si", "4b", 0, 0, 0.5], ["As", "8d", 0.2905, 0.25, 0.125]], "relaxed_in": "r²SCAN", "starting_structure": "a calculated one from the Materials Project"}, "values": {"band_gap_by_G₀W₀_from_PBE_in_eV": 1.24, "least_direct_gap_by_G₀W₀_from_PBE_in_eV": 1.24, "excess_of_the_least_direct_gap_over_the_band_gap_by_G₀W₀_from_PBE_in_eV": 0}, "notes_on_the_results": {"notes": ["Band gap by G₀W₀: 1.24 eV, direct, at Γ.", "In PBE, G₀W₀'s two edge states lie 0.61 eV apart. With bare exact exchange in place of PBE's exchange and correlation they would lie 5.9 eV apart, so screening takes back 4.7 eV. The quasiparticles' weights Z are 0.75 at the top and 0.76 at the bottom.", "Convergence: 64 k-points, with the screening and the empty bands cut off at 100 eV, give an unconverged 1.29 eV. Extrapolating the mesh, from 32 and 64 points, changes that by +0.05 eV. Extrapolating the basis, by runs with harder PAW files and cutoffs of up to 260 eV on a coarser mesh, and by a remainder that is fitted to higher cutoffs in small cells, changes it by −0.10 eV. The numerical error is about ±0.07 eV, mostly from the basis.", "Spin–orbit coupling narrows r²SCAN's gap by 0.04 eV."], "on_the_method": {"caveats": ["The numerical error is about ±0.07 eV, mostly from the basis."], "uncertainty_of_the_calculation": {"band gap": "0.07 eV"}}}, "run_times": {"this_calculation": ["G₀W₀@PBE quasiparticle energies with their ground state, 5 runs (8 atoms): from 52 s (4 k-points, 489 bands, 100 eV screening cutoff) to 30 min (4 k-points, 1,877 bands, 260 eV screening cutoff) on 4 vCPUs (Intel Xeon), summing to 44 min.", "G₀W₀@PBE quasiparticle energies with their ground state (8 atoms, 4×4×4 k-mesh, 489 bands, 100 eV screening cutoff): 5.7 min on 16 vCPUs (Intel Xeon).", "r²SCAN single point with band energies, 2 runs (8 atoms, 75 k-points): 13 s (bands at 1 k-point) and 16 s (bands at 10 k-points) on 4 vCPUs (Intel Xeon).", "r²SCAN+SOC single point with band energies (8 atoms, 75 k-points, with a search for the band edges over many further k-points): 22 s on 16 vCPUs (AMD EPYC).", "Together these used 4.6 vCPU-hours."]}}